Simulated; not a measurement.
{"formula": "C12H10Br2FeN2O6", "space_group": "P2_1/c", "property": "band gap and magnetic moments under pressure", "method": {"name": "r²SCAN+rVV10, from cells of slightly less and more volume with the shape and atoms relaxed, at 0 K", "program": "dft", "known_error": "In our tests of r²SCAN on nine mostly stiff crystals without moments, the gap's dE/d ln V was on average 1.0 eV from the measured one and its dE/dP 7 meV per GPa, though a soft crystal's error per GPa can be many times that, and those tests say nothing of a magnet's slopes."}, "notes": ["Its molecules, chains or layers are only weakly bound to one another, so the modulus, and any slope per GPa, is rough.", "The remaining notes are on the crystal's structure and ground state.", "Without a U, the gap in r²SCAN+rVV10 of a compound with moments on an open d shell can be several times too narrow.", "r²SCAN+rVV10 can choose the wrong magnetic order, or give one to a crystal that really has none."], "caution": "The crystal's structure or ground state is in some doubt; see the notes after the results.", "values": {"gap_slope_with_pressure_meV_per_GPa": -46.1, "gap_slope_with_log_volume_eV": 1.07, "least_direct_gap_slope_with_log_volume_eV": 1.09, "log_moment_slope_with_log_volume": -0.14, "hydrostatic_bulk_modulus_GPa": 23.3}, "structure": {"cell": {"a": 10.179, "b": 9.935, "c": 6.927, "beta": 96.14}, "sites": [["N", "4e", 0.1485, 0.1502, 0.9843], ["H", "4e", 0.0139, 0.2068, 0.3736], ["H", "4e", 0.1611, 0.7296, 0.4607], ["H", "4e", 0.1687, 0.6243, 0.2877], ["H", "4e", 0.2994, 0.0204, 0.0851], ["H", "4e", 0.3947, 0.057, 0.6017], ["Fe", "2a", 0, 0, 0], ["C", "4e", 0.1138, 0.2227, 0.4398], ["C", "4e", 0.1533, 0.5262, 0.9328], ["C", "4e", 0.1989, 0.1146, 0.4796], ["C", "4e", 0.2735, 0.125, 0.0575], ["C", "4e", 0.3268, 0.1393, 0.5655], ["C", "4e", 0.3642, 0.2278, 0.0976], ["O", "4e", 0.0696, 0.5459, 0.7881], ["O", "4e", 0.1407, 0.6355, 0.4178], ["O", "4e", 0.2016, 0.6186, 0.0438], ["Br", "4e", 0.4623, 0.6838, 0.2976]], "relaxed_in": "r²SCAN+rVV10", "starting_structure": "a measured one from the Crystallography Open Database"}, "ground_state": {"method": "r²SCAN+rVV10", "program": "dft", "energy_above_hull_meV_per_atom": 238, "band_gap_eV": 0.9, "magnetic_order": "ferromagnetic", "kind_of_order_is_decided_in_this_method": false}, "notes_on_the_results": {"notes": ["With 2% less and more volume (steps of 0.02 in ln V), and the shape and atoms relaxed, in the same magnetic order, the pressure changes by +0.51 and −0.42 GPa, which is a bulk modulus of 23.3 GPa. Each 1% of volume changes a by 0.45%, b by 0.17% and c by 0.44%, and the angles too.", "The r²SCAN+rVV10 gap changes by −22 meV when squeezed and by +21 meV when stretched, so dE/d ln V is 1.07 eV and dE/dP is −46.1 meV per GPa.", "The gap stays direct, so the least direct gap has nearly the same slope.", "The integral of the spin density's size, which is 0.14 μB per atom, changes by +0.27% when squeezed and by −0.29% when stretched, so d ln m/d ln V is −0.14. The net moment doesn't change.", "The remaining notes are on the crystal's structure and ground state.", "Its volume ends 5% smaller than in the measured structure from which it began. The calculation leaves out thermal and zero-point expansion.", "The magnetic order is undecided, since the lowest states are too close to rank with confidence."]}, "run_times": {"this_property": ["r²SCAN+rVV10 relaxation in a fixed cell, 9 runs (66 atoms, 60 k-points, spin-polarised): from 75 s (1 step) to 3.7 min (8 steps) on 16 vCPUs (AMD EPYC), summing to 22 min.", "r²SCAN+rVV10 single point with band energies, 3 runs (66 atoms, 60 k-points, spin-polarised): from 64 s (bands at 59 k-points) to 2.1 min (bands at 58 k-points) on 16 vCPUs, summing to 4.5 min.", "Together these used 7.0 vCPU-hours."]}}